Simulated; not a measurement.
{"formula": "LaRhSbO6", "space_group": "P312", "property": "effective masses", "method": {"name": "r²SCAN without spin–orbit coupling or phonons, as the bare bands' conductivity masses, averaged over each edge's carriers at 300 K", "program": "The DFT code and BoltzTraP2 26.3.1", "known_error": "We have no test on magnets or on bands as narrow as its electrons' and holes', whose masses depend strongly on the functional, and whose real carriers often hop as small polarons."}, "notes": ["A carrier's mass is the harmonic mean over directions.", "The distance to the next band is the least at one k-point, among the states within 0.1 eV of the edge.", "The masses are averaged over magnetic domains.", "A density-of-states mass is that of one band with both spins which would hold as many carriers.", "Spin–orbit coupling on its heavy atoms can change the masses markedly.", "The moments are held in their order, which a real crystal may have lost at 300 K. Another order, even of nearly the same energy, can halve or double a heavy mass.", "The remaining notes are on the crystal's structure and ground state.", "The magnetic orders were compared without spin–orbit coupling, which is strong on Rh, and can change which is lowest.", "r²SCAN can choose the wrong magnetic order, or give one to a crystal that really has none."], "caution": "Some of these results are doubtful; see the notes after them.", "structure": {"cell": {"a": 5.247, "c": 5.215}, "sites": [["La", "1a", 0, 0, 0], ["Rh", "1d", "1/3", "2/3", 0.5], ["Sb", "1f", "2/3", "1/3", 0.5], ["O", "6l", -0.0002, 0.3676, 0.2896]], "relaxed_in": "r²SCAN", "starting_structure": "a calculated one, made by putting other elements into a structure from the Materials Project or the Crystallography Open Database and relaxing it with the learned potential PET-OMat"}, "values": {"electron_mass_mₑ": 7.2, "electron_masses_by_direction_mₑ": {"in the ab plane": 6.5, "along c": 9.5}, "electron_density_of_states_mass_mₑ": 5.7, "effective_density_of_conduction_states_at_300_K_per_cm3": 3.4e+20, "conduction_bottom_at": "Γ", "distance_to_the_next_conduction_band_of_its_spin_eV": 2.34, "distance_to_the_conduction_bottom_of_the_other_spin_eV": 2.14, "hole_mass_mₑ": 3.1, "hole_masses_by_direction_mₑ": {"in the ab plane": 2.9, "along c": 3.5}, "hole_density_of_states_mass_mₑ": 2.4, "effective_density_of_valence_states_at_300_K_per_cm3": 9.6e+19, "valence_top_at": "M", "distance_to_the_next_valence_band_of_its_spin_eV": 0.19, "distance_to_the_valence_top_of_the_other_spin_eV": 0.24}, "ground_state": {"method": "r²SCAN", "program": "dft", "energy_above_hull_meV_per_atom": 41, "magnetic_order": "ferromagnetic", "kind_of_order_is_decided_in_this_method": false}, "notes_on_the_results": {"notes": ["The gap of these bands, 0.26 eV, is well under HSE06's, 1.71, but HSE06 can overstate the gaps of such compounds, so either may be the nearer.", "The real crystal may be a metal, without these band edges.", "The remaining notes are on the crystal's structure and ground state.", "The magnetic order is undecided, since the lowest states are too close to rank with confidence.", "A distortion to a lower symmetry strains the crystal by up to 1.2% and shifts atoms by up to 0.05 Å, which is averaged out in the structure that is given.", "Without a U, the gap in r²SCAN of a compound with moments on an open d shell can be several times too narrow."]}, "run_times": {"this_property": ["r²SCAN single point with band energies, 5 runs (9 atoms, 300 k-points, spin-polarised): from 15 s (bands at 17 k-points) to 31 s (bands at 320 k-points) on 16 vCPUs (AMD EPYC), summing to 1.9 min.", "BoltzTraP2, band interpolation and Boltzmann transport (9 atoms, 5 bands, 394 irreducible k-points): 7 s on 4 vCPUs (AMD EPYC).", "Together these used 31 vCPU-minutes."]}}